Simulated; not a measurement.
{"subject": "Diffusion of one Hf adatom at an A step (with a square microfacet) of Zn(0001)", "series": ["Adatoms at an A step (with a square microfacet) of Zn(0001), in which the adatom changes", "Hf adatoms at an A step (with a square microfacet) of metals' close-packed faces, in which the substrate's metal changes"], "substrate": "The cell has Zn₁₀₈ and one adatom, in 7.78 × 18.63 Å at 90°, and is 25.7 Å high. It was cut from the hcp crystal (a = 2.594 Å in r²SCAN+rVV10, and r²SCAN+rVV10's c/a of 1.881), with close-packed rows along x, and its lowest 54 atoms are held. The slab is the vicinal (1 0 -1 8) face, whose straight steps have no kinks and lie only four or five rows apart. The clean slab was relaxed in each semilocal method, also from one random shake, which found nothing lower by over 0.02 eV. No other reconstruction was tried, whatever the real face does.", "method": {"r²SCAN+rVV10": "Plane-wave PAW in the DFT code, with a cutoff of 450 eV (the middle of a smooth one), 4 × 2 k-points shifted off Γ, Gaussian smearing of 0.15 eV extrapolated to zero, and a dipole correction. Sites and saddles were run without spin, unless a test of each found a lower magnetic state. Each site and saddle is converged to 0.03 eV/Å on DFT's own forces, and each saddle's DFT curvature along its path is negative or nearly zero, unless a doubt says otherwise. Forces had an SCF tolerance of 1e-6 eV an atom, which is looser than the default. Each energy had the default, and the program's search for lower electronic states.", "PBEsol": "Converged in the same way at its own lattice constant (+0.1%), with a cutoff of 420 eV. Its points began at r²SCAN+rVV10's, and it had no search of its own for other sites or paths.", "RPBE": "Converged in the same way at its own lattice constant (+3.2%), with a cutoff of 420 eV. Its points began at r²SCAN+rVV10's, and it had no search of its own for other sites or paths.", "search": "The learned potential PET-MAD-S v1.6.0 and then PET-OMAD-S v1.0.0, corrected to this case's 11 r²SCAN+rVV10 points, proposed the structures. From 18 unlike places it found 1 site and traced 0 paths between sites. Exchange with the surface's atoms isn't covered. Every energy here is DFT's, but which sites a saddle joins, and the stability of each point in other directions, rest on that corrected potential.", "left_out": "The energies have no zero-point or thermal part, and no spin–orbit coupling. The cell is neutral, and the surface has no defects but those named."}, "known_errors": ["Against 5 measured barriers along steps, r²SCAN+rVV10's median error is 35% (0.27 eV), and against 10 measured Ehrlich–Schwoebel barriers it is 0.15 eV (120% of their mean size), with 0.68 eV the worst. PBEsol's are 39% and 136%, and RPBE's 30% and 98%. Always guessing the median measured value would err by 18% and 0.05 eV (44%), so both miss our marks. It was noticed afterwards that one measured descent probably counts from a trap at the step's brink. Counted so, r²SCAN+rVV10's median error falls to 0.10 eV (85%), which still misses. Real steps have kinks, at which descent can be easier. On flat faces, mostly of metals, r²SCAN+rVV10's barriers have a median error of 26% against 87 measurements, which misses our mark of 20%.", "Against 26 measured adsorption energies of metal atoms, nearly all on metals, r²SCAN+rVV10's median error is 26% (0.53 eV; always guessing the measured median gives 15%), and it binds too strongly in 21. That misses our mark of 10%.", "A harder search from other starts, begun on another potential, was made for 7 random cases of this sort (1 slower one had not ended, and may do worse). It changed none of 27 barriers by over 0.03 eV, and 1 more had a value in only one of the searches. Rearranged structures are only met by chance, and it met one over 0.1 eV below the usual search's lowest in none of those cases.", "In 4 random cases at steps, one more layer with a finer k-mesh and more vacuum changed barriers by a mean of 0.02 eV (4% of their mean size) and at most 0.05 eV, and adsorption energies by a mean of 0.01 eV (1% or less of their mean size) and at most 0.01 eV. It changed one case's Ehrlich–Schwoebel barriers by more, from +0.09 to -0.06 eV by a hop, and from -0.07 to -0.16 by exchange. Wider terraces weren't tried. "], "meanings": "An adsorption energy is from the clean slab and the free atom, and is negative where the atom binds. The terrace's hop runs along the step, between the first and second rows behind the edge's own. A barrier for descending counts from the lowest site at the brink, or from the terrace's if the brink has none. An Ehrlich–Schwoebel barrier is the descent's saddle less that of the terrace's hop. In an exchange the adatom takes the place of an atom of the edge, and pushes it out to the step's foot. Exchange on the terrace and along the foot isn't covered, though on some (100) faces it is the terrace's easier move.", "energies_eV": {"adsorption energy in the rearranged structure": {"r²SCAN+rVV10": -5.726, "PBEsol": -6.102, "RPBE": -5.172}}, "not_found": ["r²SCAN+rVV10 has no barrier for hopping on the terrace, as its search found no stable site or no path for that.", "r²SCAN+rVV10 has no barrier for hopping along the step's foot, as its search found no stable site or no path for that.", "r²SCAN+rVV10 has no barrier for descending by a hop, as its search found no stable site or no path for that."], "agreement_between_methods": ["They agree on the sign of each energy that more than one of them gives."], "sites_and_saddles_in_r²SCAN+rVV10": {"rearranged structure": {"nearest_neighbours_A": "1 Zn at 2.69, 1 Zn at 2.72, 2 Zn at 2.74, 2 Zn at 2.83, 2 Zn at 2.96, 1 Zn at 2.97, 1 Zn at 2.98", "distance_beyond_the_edge's_row_A": 0.62, "height_over_the_edge's_row_A": 0.02, "most_displaced_atom_of_the_slab": "Zn, by 3.31 Å, with its neighbours 2 Zn at 2.62, 1 Hf at 2.69 Å", "adatom's_Bader_charge_e": 1.37, "adatom's_Hirshfeld_moment_muB": 0.0, "change_in_the_work_function_eV": 0.01, "atoms_around_the_adatom_A": "Hf 0.00 0.00 0.00; Zn 0.00 2.64 0.53; Zn 0.00 1.69 -2.14; Zn 2.65 -0.68 0.01; Zn -2.65 -0.68 0.01; Zn -1.33 -0.52 -2.44; Zn 1.33 -0.52 -2.44; Zn 1.25 -2.65 -0.40; Zn -1.25 -2.65 -0.40; Zn -2.41 1.65 -0.57; Zn 2.41 1.65 -0.57; Zn 0.00 -2.75 -2.96"}}, "clean_surface": {"work_function_eV": {"r²SCAN+rVV10": 4.3, "PBEsol": 4.27, "RPBE": 3.96}}, "free_atom": {"moment_muB": {"r²SCAN+rVV10": 2.0, "PBEsol": 2.0, "RPBE": 2.0}}, "run_times": ["r²SCAN+rVV10 relaxation of a bulk metal in the DFT code (2 atoms): 10 s on 8 vCPUs (AMD EPYC).", "r²SCAN+rVV10 relaxation of a clean slab (108 atoms): 30 s on one H100.", "search for sites and paths on the learned potential PET-MAD-S v1.6.0 (109 atoms): 1,574 s on 8 vCPUs (AMD EPYC).", "r²SCAN+rVV10 single points that steer the search in the DFT code, 5 runs (109 atoms): 11 to 29 s each on one H100.", "search for sites and paths on the learned potential PET-OMAD-S v1.0.0, corrected to the DFT points so far, 3 runs (109 atoms): 39 to 96 s each on 8 vCPUs (AMD EPYC, Intel Xeon).", "r²SCAN+rVV10 points that settle a minimum, and its search for lower states, in the DFT code (109 atoms): 34 s on one H100.", "r²SCAN+rVV10 single point of a clean slab, with the search for lower states, in the DFT code (108 atoms): 27 s on one H100.", "r²SCAN+rVV10 states of a free atom in the DFT code (1 atoms): 61 s on 8 vCPUs (AMD EPYC).", "PBEsol relaxation of a bulk metal in the DFT code (2 atoms): 8 s on 8 vCPUs (AMD EPYC).", "PBEsol relaxation of a clean slab, 2 runs (108 atoms): 9 to 20 s each on one H100.", "PBEsol single point of a clean slab, with the search for lower states, in the DFT code (108 atoms): 20 s on one H100.", "PBEsol states of a free atom in the DFT code (1 atoms): 22 s on 8 vCPUs (AMD EPYC).", "PBEsol points that settle a minimum, and its search for lower states, in the DFT code (109 atoms): 70 s on one H100.", "RPBE relaxation of a bulk metal in the DFT code (2 atoms): 8 s on 8 vCPUs (AMD EPYC).", "RPBE relaxation of a clean slab, 2 runs (108 atoms): 11 to 21 s each on one H100.", "RPBE single point of a clean slab, with the search for lower states, in the DFT code (108 atoms): 20 s on one H100.", "RPBE states of a free atom in the DFT code (1 atoms): 27 s on 8 vCPUs (AMD EPYC).", "RPBE points that settle a minimum, and its search for lower states, in the DFT code (109 atoms): 39 s on one H100."]}